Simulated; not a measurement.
{"formula": "Bi2S3", "space_group": "Pnma", "property": "point defect", "of": {"defect": "interstitial H"}, "method": {"name": "r²SCAN+rVV10 supercell at one k-point, searched from several starting structures in PBEsol, corrected for its size, and set against HSE06's band edges", "program": "VASP 6.6.1, with our DFT code for the band edges and the permittivity, and pydefect 0.10.1 for the correction", "known_error": "Hydrogen's levels were 0.07 eV from measured ones on average in eight semiconductors; formation energies were 0.5 eV off for Schottky and Frenkel pairs, nearly all in halides, and a like calculation of neutral oxygen vacancies was 0.8 eV off."}, "notes": ["Charges from +1 to −1 were calculated, in a supercell of 60 atoms whose images lie 11.1 Å apart. There, at one mean-value k-point, away from Γ, VASP relaxed twelve defect structures with PBEsol, and then, with r²SCAN+rVV10, the best at each charge that the defect held. A relaxation stops, often at its first step in the second functional, once it is predicted to gain under 4 meV more in the first or 8 meV in the second, and that gain is counted. One that runs out of steps may have up to 50 meV left. The size correction (after Kumagai and Oba) uses a static permittivity of 19 to 95 by axis.", "Only its likeliest places were calculated, so a lower one may have been missed. Only the nearest neighbours are listed, so longer bonds may be left out.", "The remaining notes are on the crystal's structure and ground state.", "Without spin–orbit coupling, the gap in r²SCAN+rVV10 of a compound of Pb, Bi or Po can be far wider than the real one, as it is in PbTe and Bi₂Te₃.", "With spin–orbit coupling a gap in r²SCAN+rVV10 is usually too narrow, so it needn't be nearer the real one than the gap without."], "caution": "The crystal's structure or ground state is in some doubt; see the notes after the results.", "values": {"host_band_gap_eV": 1.99, "stable_charges": [1, -1], "transition_levels": [{"charges": "+1/-1", "above_valence_band_eV": 1.71, "below_conduction_band_eV": 0.28}], "formation_energy_with_fermi_level_at_valence_band_top_eV": {"+1": -0.46, "-1": 2.95}, "formation_energy_with_fermi_level_in_mid_gap_eV": 0.53, "growth_for_these_energies": {"favours_the_defect": "most", "chemical_potentials_from_elements_at_0_K_eV": {"H": -0.71}, "in_equilibrium_with": ["H₂ gas at 1000 K and 1 bar"]}}, "structure": {"cell": {"a": 11.361, "b": 3.987, "c": 11.076}, "sites": [["Bi", "4c", 0.0133, 0.25, 0.1743], ["Bi", "4c", 0.3393, 0.25, 0.9672], ["S", "4c", 0.0491, 0.25, 0.6286], ["S", "4c", 0.2141, 0.25, 0.3067], ["S", "4c", 0.3784, 0.25, 0.5572]], "relaxed_in": "r²SCAN+rVV10", "starting_structure": "a measured one from the Crystallography Open Database"}, "ground_state": {"method": "r²SCAN+rVV10", "program": "our DFT code", "energy_above_hull_meV_per_atom": 0, "magnetic_order": "none"}, "notes_on_the_results": {"notes": ["Aligned by the mean electrostatic potential, HSE06's valence-band top lies 0.29 eV below r²SCAN+rVV10's, and its conduction-band bottom 0.09 eV above r²SCAN+rVV10's, whose gap is 1.60 eV with the supercell's settings. These values leave out spin–orbit coupling, which narrows the ground state's gap by 0.47 eV. Unless it is said below, a deep level stays put while those edges move, so its depth changes by that edge's shift.", "The level (+1/−1) takes more than one electron at once (negative U), and there the charge 0 lies 0.27 eV higher by a hydrogen-like estimate.", "At a charge of +1, it has 1 S at 1.32 Å. At a charge of −1, it has 2 Bi at 2.03 to 2.32 Å.", "H₂ is taken as no richer than at 1000 K and 1 bar, and all else is at 0 K. Steam and hydrogen's other gaseous compounds are counted only as solids at 0 K, so in a crystal that hydrogen reduces easily the true formation energy is higher. With the Fermi level less than 0.46 eV above the valence-band top its energy is below zero, so it would form until it had pushed the Fermi level back.", "The remaining notes are on the crystal's structure and ground state.", "Only estimates put some other structures of this formula higher, so one may still be lower. They rest partly on a stored DFT result in ABINIT's r²SCAN, shifted by a fit to the scale of our DFT code's r²SCAN+rVV10, and partly on a structure that a learned potential relaxed, and DFT didn't."]}, "run_times": {"this_property": ["Our DFT code, r²SCAN single point, 2 runs (20 atoms): 8 s (20 k-points) and 15 s (90 k-points) on 4 vCPUs (AMD EPYC).", "Our DFT code, r²SCAN single point with band energies, 3 runs (20 atoms, 20 k-points): from 5 s (bands at 22 k-points) to 7 s (bands at 44 k-points) on 16 vCPUs (AMD EPYC), summing to 19 s.", "Our DFT code, r²SCAN single point with band energies, 3 runs (20 atoms): from 9 s (20 k-points, bands at 10 k-points) to 18 s (48 k-points, bands at 4 k-points) on 4 vCPUs (AMD EPYC), summing to 36 s.", "Our DFT code, HSE06 single point with band energies (20 atoms, 24 k-points, bands at 5 k-points): 73 s on 32 vCPUs (AMD EPYC).", "Our DFT code, r²SCAN DFPT Γ-point phonons, permittivity and Born charges with their ground state (20 atoms, 32 k-points, 108-point k-mesh for the density and further k-points of its own for the field's response): 1.8 min on 16 vCPUs (AMD EPYC).", "pydefect, finite-size charge corrections, 12 runs: 2 to 3 s each on 4 vCPUs, summing to 30 s.", "Its runs, timed or not, include those on the perfect crystal, and any on an element, but not those behind its hull of competing phases."]}}